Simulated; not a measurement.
{"formula": "BaCuPo2O7", "space_group": "Ama2", "property": "effective masses", "method": {"name": "r²SCAN without spin–orbit coupling or phonons, as the bare bands' conductivity masses, averaged over each edge's carriers at 300 K", "program": "The DFT code and BoltzTraP2 26.3.1", "known_error": "We have no test on magnets, whose masses depend strongly on the functional."}, "notes": ["A carrier's mass is the harmonic mean over directions.", "The distance to the next band is the least at one k-point, among the states within 0.1 eV of the edge.", "Spin–orbit coupling on its heavy atoms can change the masses markedly.", "The moments are held in their order, which a real crystal may have lost at 300 K. Another order, even of nearly the same energy, can halve or double a heavy mass.", "Values are capped at 50 mₑ. A heavier mass is only rough, and the interpolation's noise can make it far too light.", "The remaining notes are on the crystal's structure and ground state.", "Nearly all the compounds of Po from which the hull is built are copies of like elements' compounds, so a missing competing phase is likelier than usual.", "r²SCAN binds monovalent Cu in oxides too weakly against divalent Cu and the metal, by about 0.1 eV for each Cu atom in our test against measurement. So it makes Cu₂O unstable against CuO and Cu, though the real one is stable.", "Without spin–orbit coupling, the gap in r²SCAN of a compound of Pb, Bi or Po can be far wider than the real one, as it is in PbTe and Bi₂Te₃.", "r²SCAN can choose the wrong magnetic order, or give one to a crystal that really has none."], "caution": "Some of these results are doubtful; see the notes after them.", "structure": {"cell": {"a": 5.661, "b": 15.84, "c": 7.383}, "sites": [["Ba", "4b", 0.25, 0.2104, 0], ["Cu", "4b", 0.25, 0.1366, 0.4915], ["Po", "4b", 0.25, 0.421, 0.7383], ["Po", "4b", 0.25, 0.4288, 0.2467], ["O", "4a", 0, 0, 0.1081], ["O", "4b", 0.25, 0.356, 0.495], ["O", "4b", 0.25, 0.4882, 0.9734], ["O", "8c", 0.0085, 0.1603, 0.3159], ["O", "8c", 0.0152, 0.1473, 0.6833]], "relaxed_in": "r²SCAN", "starting_structure": "a guess, made by putting other elements into another crystal's structure, with its cell estimated from like compounds, by learned potentials and a fit to DFT's volumes"}, "values": {"electron_mass_mₑ": 1.8, "electron_masses_by_direction_mₑ": {"along a": 0.88, "along c": 2.1, "along b": 11}, "electron_density_of_states_mass_mₑ": 3.4, "effective_density_of_conduction_states_at_300_K_per_cm3": 1.6e+20, "distance_to_the_next_conduction_band_of_its_spin_eV": 0.47, "hole_mass_mₑ": 1.6, "hole_masses_by_direction_mₑ": {"along c": 0.86, "along a": 1.4, "along b": "over 50"}, "hole_density_of_states_mass_mₑ": 4.5, "effective_density_of_valence_states_at_300_K_per_cm3": 2.4e+20, "distance_to_the_next_valence_band_of_its_spin_eV": 0.0}, "ground_state": {"method": "r²SCAN", "program": "dft", "energy_above_hull_meV_per_atom": 43, "magnetic_order": "antiferromagnetic"}, "notes_on_the_results": {"notes": ["Holes: 0.86 mₑ along c, 1.45 along a and 370 along b, with a harmonic mean of 1.62. Their density-of-states mass, with all bands and valleys, is 4.52 mₑ. Two bands of one spin meet at the edge, to within 5 meV.", "The gap of these bands, 0.56 eV, is well under HSE06's, 1.67, but HSE06 can overstate the gaps of such compounds, so either may be the nearer.", "The magnetic cell is twice as large as the crystal's primitive cell. That folds the bands, so the next band can be the same one, brought from another wavevector.", "The remaining notes are on the crystal's structure and ground state.", "The ground state's band edges weren't searched for again with spin–orbit coupling, so its gap with that may be too wide."]}, "run_times": {"this_property": ["r²SCAN single point with band energies, 9 runs (44 atoms, 64 k-points, spin-polarised): from 2.5 min (bands at 2 k-points) to 35 min (bands at 266 k-points) on 16 vCPUs, summing to 2.9 h.", "BoltzTraP2, band interpolation and Boltzmann transport (44 atoms, 10 bands, 556 irreducible k-points): 5 s on 4 vCPUs (AMD EPYC).", "Together these used 47 vCPU-hours."]}}